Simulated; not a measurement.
{"formula": "K4PaU3O12", "space_group": "Im-3m", "property": "electric field gradients and quadrupole couplings", "method": {"name": "r²SCAN+U (U = 1 eV on uranium)", "program": "dft", "known_error": "In our tests on 74 crystals, none a known magnet or with a U, 83 quadrupole couplings lay typically 10% from the measured ones, but small ones can be far off, and in four salts with nearly degenerate d orbitals Fe's Mössbauer splittings were mostly 1.6 to 3 times too large."}, "notes": ["The gradients are for atoms at rest. Vzz is the tensor's principal value of largest size. A coupling is the size of eQVzz/h, for the isotope's tabulated quadrupole moment Q (Stone, IAEA, INDC(NDS)-0833, 2021). A site's number counts its element's sites in the structure's order.", "Spin–orbit coupling is left out, which can move the gradients at and beside Pa and U. In our tests it moved some heavy elements' by next to nothing, and Bi's in Bi₂Se₃ by over half.", "The gradients are those of the magnetic state, whose order, uneven filling of the orbitals or slight distortion can give a site a gradient or an asymmetry that the structure's symmetry forbids. Where it makes a site's atoms differ, the largest is given. An NQR line leaves out the hyperfine field of that order, which would split it.", "The remaining notes are on the crystal's structure and ground state.", "Few compounds of Pa have been made, so a missing competing phase is likelier than usual.", "The ground state's moments on uranium are the spins alone, without the orbital moments that spin–orbit coupling brings. The real moments on uranium, and their order, may be quite different, or they may vanish.", "In our tests on UO₂, CeO₂ and CeF₃, the gap in r²SCAN+U was about 1 to 3 eV too narrow (against the measured gaps in Chen and Kaltsoyannis, J. Phys. Chem. C 126, 11426, 2022; Lukens et al., Chemical Science, 2023; and Itoh et al., Journal of Luminescence, 2009).", "With spin–orbit coupling a gap in r²SCAN+U is usually too narrow, so it needn't be nearer the real one than the gap without.", "r²SCAN+U can choose the wrong magnetic order, or give one to a crystal that really has none."], "caution": "The crystal's structure or ground state is in some doubt; see the notes after the results.", "structure": {"cell": {"a": 8.64}, "sites": [["K", "8c", 0.25, 0.25, 0.25], ["Pa", "2a", 0, 0, 0], ["U", "6b", 0, 0.5, 0.5], ["O", "12d", 0.25, 0, 0.5], ["O", "12e", 0.2513, 0, 0]], "relaxed_in": "r²SCAN+U (U = 1 eV on uranium)", "starting_structure": "a calculated one from the Alexandria database"}, "values": {"sites": {"K": {"Vzz_1e21_V_per_m2": 0.24, "asymmetry": 0.0, "Vzz_axis": "along ⟨111⟩", "isotope": "39K", "quadrupole_coupling_size_MHz": 0.352, "highest_NQR_line_MHz": 0.176}, "Pa": {"Vzz_1e21_V_per_m2": 0.0}, "U": {"Vzz_1e21_V_per_m2": null}, "O1": {"Vzz_1e21_V_per_m2": 1.38, "asymmetry": 0.0, "isotope": "17O", "quadrupole_coupling_size_MHz": 0.854, "highest_NQR_line_MHz": 0.256}, "O2": {"Vzz_1e21_V_per_m2": 0.66, "asymmetry": 0.0, "isotope": "17O", "quadrupole_coupling_size_MHz": 0.407, "highest_NQR_line_MHz": 0.122}}}, "ground_state": {"method": "r²SCAN+U", "program": "dft", "energy_above_hull_meV_per_atom": 0, "magnetic_order": "antiferromagnetic"}, "notes_on_the_results": {"notes": ["In 10²¹ V/m², Vzz comes out as −3.32 (asymmetry 0.00) at U. That isn't given as a value, since the f shell may be partly filled, and this calculation can't be relied on for which of its orbitals are filled.", "Among the atoms of K, Vzz lies along 4 different directions.", "The remaining notes are on the crystal's structure and ground state.", "The electrons with a U may settle in several states, and this is the lowest that a search found in this cell.", "The ground state's band edges weren't searched for again with spin–orbit coupling, so its gap with that may be too wide."]}, "run_times": {"this_property": ["r²SCAN+U single point with electric field gradients (40 atoms, 54 k-points, spin-polarised): 17 s on 16 vCPUs (AMD EPYC)."]}}